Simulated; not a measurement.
{"formula": "ZnMnSi4O10", "space_group": "P4/ncc", "property": "band gap and magnetic moments under pressure", "method": {"name": "r²SCAN+U (U = 1.7 eV on Mn), from cells of slightly less and more volume with the shape and atoms relaxed, at 0 K", "program": "dft", "known_error": "In our tests of r²SCAN on nine mostly stiff crystals without moments, the gap's dE/d ln V was on average 1.0 eV from the measured one and its dE/dP 7 meV per GPa, though a soft crystal's error per GPa can be many times that, and those tests say nothing of a magnet's slopes."}, "notes": ["The remaining notes are on the crystal's structure and ground state.", "In our tests on oxides of divalent Mn or Ni, the gap in r²SCAN with a U was mostly too narrow, by up to 1.8 eV.", "r²SCAN+U can choose the wrong magnetic order, or give one to a crystal that really has none."], "caution": "Some of these results are doubtful; see the notes after them.", "values": {"gap_slope_with_pressure_meV_per_GPa": null, "gap_slope_with_log_volume_eV": null, "least_direct_gap_slope_with_log_volume_eV": 1.69, "log_moment_slope_with_log_volume": 0.01, "hydrostatic_bulk_modulus_GPa": 114}, "structure": {"origin_choice": 2, "cell": {"a": 7.29, "c": 14.748}, "sites": [["Zn", "4b", 0.75, 0.25, 0], ["Mn", "4c", 0.25, 0.25, 0.056], ["Si", "16g", 0.0143, 0.5978, 0.1451], ["O", "8f", 0.5673, 0.4327, 0.25], ["O", "16g", 0.007, 0.1843, 0.8734], ["O", "16g", 0.0273, 0.6659, 0.4256]], "relaxed_in": "r²SCAN+U (U = 1.7 eV on Mn)", "starting_structure": "a calculated one from the Materials Project"}, "ground_state": {"method": "r²SCAN+U", "program": "dft", "energy_above_hull_meV_per_atom": 67, "band_gap_eV": 3.16, "magnetic_order": "antiferromagnetic", "kind_of_order_is_decided_in_this_method": false}, "notes_on_the_results": {"notes": ["With 2% less and more volume (steps of 0.02 in ln V), and the shape and atoms relaxed, in the same magnetic order, the pressure changes by +2.38 and −2.17 GPa, which is a bulk modulus of 114 GPa. Each 1% of volume changes a by 0.29% and c by 0.42%.", "The r²SCAN+U gap changes by −27 meV when squeezed and by +35 meV when stretched. Those make no single slope. The squeezed side alone gives a dE/d ln V of 1.36 eV and the stretched side 1.77, and neither counts as a result.", "The least direct gap changes by −31 meV when squeezed and by +37 meV when stretched, so its dE/d ln V is 1.69 eV and its dE/dP is −14.9 meV per GPa.", "The integral of the spin density's size, which is 0.31 μB per atom, changes by −0.02% when squeezed and by +0.02% when stretched, so d ln m/d ln V is 0.01.", "Its elastic constants didn't settle whether the structure is mechanically stable, and these results are for it with its symmetry kept.", "The remaining notes are on the crystal's structure and ground state.", "The magnetic order is undecided, since the lowest states are too close to rank with confidence."]}, "run_times": {"this_property": ["r²SCAN+U relaxation in a fixed cell, 5 runs (64 atoms, 75 k-points, spin-polarised): from 46 s (2 steps) to 82 s (5 steps) on 16 vCPUs (AMD EPYC), summing to 5.3 min.", "r²SCAN+U single point with band energies, 3 runs (64 atoms, 75 k-points, bands at 19 k-points, spin-polarised): 39 to 42 s each on 16 vCPUs (AMD EPYC), summing to 2.0 min.", "Together these used 2.0 vCPU-hours."]}}